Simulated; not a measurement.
{"title": "A matched pair for the selective deposition of Ru: Ru(tmm)(CO)₃, with aniline as the inhibitor, on Pt(111) and on SiO₂", "precursor": "Ru(tmm)(CO)₃ [tricarbonyl(trimethylenemethane)ruthenium]", "inhibitor": "aniline", "series": ["Selective deposition: Ru(tmm)(CO)₃ [tricarbonyl(trimethylenemethane)ruthenium], after aniline, on two surfaces. The first is each member in turn, and the second is amorphous SiO₂ with 4.1 OH per nm²", "Selective deposition: Ru(tmm)(CO)₃ [tricarbonyl(trimethylenemethane)ruthenium], after each inhibitor, on two surfaces. The first is bare Pt(111), and the second is amorphous SiO₂ with 4.1 OH per nm²"], "method": "Plane-wave PAW DFT, on periodic slabs. Learned potentials quenched any glass and proposed the poses and paths, and r²SCAN+rVV10 refined the lowest, so it gives the structures, bond lengths and charges. The other functionals' energies are single points on those structures, with hybrids only where the slab has a gap. A lower pose or path may exist, and only a few sorts of first reaction were searched. On a layer those were up to three sorts at what is left of the surface, and one attack on the inhibitor.", "known_errors": "Such calculations failed our test of whether they predict a measured selectivity. A kinetic rule, which we fixed beforehand, turned their energies into a call of growth on one surface, on the other, or with no selectivity. It was right for 22 of 50 published cases (44%), where always saying “no selectivity” is right for 25. Of the 25 selective cases it got 6 and had 3 backwards, and it called 9 of the other 25 selective. Where all the functionals agreed it was right for 19 of 38. On 24 further cases it got 11, as does that same guess. This tests the slabs, the energies and that rule together, and says nothing of any one energy's accuracy. The simpler comparisons of rates that are given here weren't tested themselves, and neither they nor the methods' agreement should be read as a forecast of whether or where a film grows. Each surface is one small, ideal patch, which is taken to stay as it is. A rate is that of the most reactive site that was found, however scarce, so a face with few such sites can seem as reactive as one with many. Steps, grain boundaries, dirt, later reactions, the precursor's decomposition in the gas and the growth of nuclei are left out, so a ratio of first steps' rates isn't a film's selectivity. This method's transition states missed our check against measurements: r²SCAN+rVV10 put 18 of 19, mostly of small molecules on silicon and metals, lower against the gas than experiments do, and was off by 0.38 eV on average (76% of their mean size, or 3.7 decades in a rate at 250 °C), and rev-vdW-DF2 by 0.30 eV (59%). A second check judged r²SCAN+rVV10's mean errors by pass marks that we fixed beforehand. Its measurements are mostly of small molecules, and its desorptions mostly of weakly bound ones, near 200 K. The 55 free-energy barriers to desorption from metals were 22% off, mostly too high, which passes, but is no better than guessing one value for all (rev-vdW-DF2 was 30% off, mostly too low, and misses). Without Au and Ag r²SCAN+rVV10's error is 32%, which would miss. The 31 on bare oxides and graphite were 18% off, which passes (rev-vdW-DF2 was 29% off, and misses). The 20 prefactors of desorption were 1.5 decades off, mostly too high, which only just passes, but is no better than guessing one value for all. The 16 free-energy barriers to a first reaction on metals were 26% off, mostly too low, which misses (rev-vdW-DF2 was 26% off, mostly too low, and misses). The 14 free-energy barriers to a layer's decomposition on metals were 51% off, mostly too high, which misses, and is no better than guessing one value for all (rev-vdW-DF2 was 50% off, and misses). The worst was four times too high, in a perfect layer that left its fragments no free site, and 3 more layers gave no value. The 10 chances that a precursor reacts at a collision were 4.2 decades off, too high in 8, which misses, and is no better than guessing one value for all (rev-vdW-DF2 was 4.0 decades off, too high in 8, and misses). About half of those references are our estimates from the dose that saturates a face, whereas the calculation is for its best site. The 12 chances that H₂ or CH₄ reacts at a collision with a metal were 1.6 decades off, too high in 12, which passes (rev-vdW-DF2 was 1.0 decades off, too high in 10, and passes). The 43 full layers' densities were 27% off, which misses. On metals the outcome was right for 42 of 43 molecules that react on heating, and 18 of 27 that leave whole, which misses. Another 5 of its slowest cases hadn't ended. No rate was checked for a precursor of Mo, Ru or Hf, on a native oxide, or for any precursor on a layer. The SiO₂ slab isn't in its lowest form. The values here count from the slab as it was prepared, unless they say otherwise.", "definitions": "Energies are electronic ones, in eV, with no zero-point term. A binding energy, a top and a reaction energy count from the surface and the molecule apart, and are negative where they lie lower. A reaction's top is its highest saddle, or what stands in for one, and its products may lie higher still. Its barrier is that top above the whole molecule's bound state, as it's given. No barrier was searched between that state and the gas or a path's start, so the desorption barrier is taken as the binding's size. A reaction's values are those of the site where its path was followed, and its product may lie lower at another. A table of the fastest reaction's rates takes each method's own fastest at each temperature. But on a layer each reaction's way in from the gas was followed too, and gives the top where it's the harder step. A star marks what is bound to the surface, and ·H a molecule or ligand that has taken up a hydrogen.", "rates": {"about": "Rates are by transition-state theory, from each named method's energies on r²SCAN+rVV10's structures, with a value for each temperature. The spread is the range of the methods' logarithms. rev-vdW-DF2 and optB88-vdW are close kin, so their agreement shows little. Gases are ideal, with their translation, rigid rotation, symmetry number and spin. Calculated vibrations are r²SCAN+rVV10's harmonic ones, of the whole molecule and of the surface's light atoms that it engages. A small imaginary one counts as real, and any under 50 cm⁻¹ is raised to that. Estimated vibrations come from a rule of ours, which turns a gas's rigid motions into soft vibrations and is fitted to calculated ones, so their prefactors are only typical ones. On 919 calculated states, most of them outside that fit, it misses the free energy's thermal part by 12% on average (about 13-fold in a rate at 280 °C), and by far more with bulky ligands, so it's shifted to match a like calculated state where there is one. For a bulky precursor that is bonded or reacting on an insulator's layer, that shift instead comes from fits of ours to how tightly its structure is held, made on about 4,000 calculated states. With each face left out in turn, they miss those states' thermal part by 5% on average (about threefold in a rate at 250 °C). They're less sure in the most crowded states, and at a top that is no saddle. On a conductor's layer the same fits are used, and are less sure, since they were made on insulators. They're corrected there by half of their mean miss on the clean face, for that precursor or else for others. Every site is taken to cover 0.2 nm², to match the calculated one, to ignore its neighbours and to trap each molecule that strikes it while it's empty. Desorption follows from that by detailed balance. “At once” marks a constant over kT/h, about 10¹³ s⁻¹, where this theory fails and no spread is given. A reaction's rate is how fast an unreacted site is converted for good, if that were its only reaction. A product can fall back until its by-product leaves, or until a further step uses it up, which is assumed to take a second. Only the time that a site spends unreacted is counted, so a rate can exceed that step's. An H atom that splits off an arriving molecule on a metal is assumed not to return. The rate includes the wait for a molecule, so it can't exceed the collisions, and methods that all reach that limit may still differ on the barrier. Tunnelling, other conformers and a weakly bound molecule's free gliding are left out, so the spread isn't the whole error. These are single steps on an ideal face, and not rates of growth.", "celsius": [150, 250, 350], "pressures_Pa": {"precursor": 10, "inhibitor": 100}}, "surfaces": {"Pt(111)": {"is": "bare Pt(111)", "work_function_eV": {"r²SCAN+rVV10": 5.82}}, "SiO₂": {"is": "amorphous SiO₂ with 4.1 OH per nm²", "note": "This is one patch of 1.5 nm² of one glass, whose sites differ from each other and from other patches'. It has strained small rings, and hollows about 5 Å deep.", "its_form_here": "These are the values of another form of the surface, 0.02 eV below the prepared one in r²SCAN+rVV10, to which it relaxed once a molecule was taken off.", "slab's_band_edges_from_the_vacuum_eV": {"r²SCAN+rVV10": {"highest_filled": -7.92, "lowest_empty": -1.73}, "HSE06-D3(BJ)": {"highest_filled": -8.86, "lowest_empty": -1.55}}}}, "precursor_on_the_clean_surfaces": {"Pt(111)": {"cell": "1.07 nm², 64 atoms before the gas, 3×3 k-points and 570 eV", "doubts": ["Some of these results are doubtful; see the notes after them."], "whole_molecule": {"held_by": "4 bonds between its C and the face's Pt and 4 bonds between its Ru and the face's Pt", "shortest_distances_Å": {"its C to the face's Pt": 2.03, "its Ru to the face's Pt": 2.57}, "its_most_stretched_bond": "Ru–C, by 75%", "bader_charge_of_the_bound_molecule_e": 0.16, "binding_energy_eV": {"r²SCAN+rVV10": -3.96, "rev-vdW-DF2": -3.3, "optB88-vdW": -3.35, "spread": "0.66 eV (17%)"}, "vibrations": "calculated", "desorption": {"log10_prefactor_per_second_at_250_C": 19.2, "log10_rate_constant_per_second": {"r²SCAN+rVV10": [-27.4, -18.4, -12.4], "rev-vdW-DF2": [-19.5, -12.0, -7.0], "optB88-vdW": [-20.0, -12.5, -7.4], "spread": [7.9, 6.4, 5.4]}}}, "fastest_reaction_by_r²SCAN+rVV10_at_250_C": {"equation": "Ru(tmm)(CO)₃ → C₇H₅O₃Ru* + H*, by C–H scission", "doubts": ["Some of these results are doubtful; see the notes after them."], "sort": "scission of one of its C–H bonds", "lengths_at_its_top_Å": {"C–H, parting": 1.53}, "bader_charge_of_the_gas's_atoms_at_its_end_e": 0.03, "reaction_energy_eV": {"r²SCAN+rVV10": -3.61, "rev-vdW-DF2": -2.88, "optB88-vdW": -2.78, "spread": "0.83 eV (23%)"}, "vibrations": "calculated and estimated", "log10_prefactor_per_second_at_250_C": 13.4, "notes_on_the_results": {"doubts": ["By r²SCAN+rVV10 at 250 °C its H could return within a second, so its rate holds only if that H is carried off."]}}, "other_reactions": [{"equation": "Ru(tmm)(CO)₃ → Ru(tmm)(CO)₂* + CO*", "doubts": ["Some of these results are doubtful; see the notes after them."], "r²SCAN+rVV10": {"reaction_energy_eV": -3.88}, "notes_on_the_results": {"doubts": ["At 250 °C its product mostly falls back.", "Its reaction energy is that of a lower form of the product, to which no way was calculated."]}}], "notes_on_the_results": {"doubts": ["The bound molecule has a bond far longer than in the gas (Ru–C, by 75%), so it's only loosely called whole. Its binding, and the barriers that count from it, are those of a molecule that has already opened or partly come apart.", "The program warned of the electronic state or energy of the bound molecule (unconfirmed nonmagnetic state)."]}}, "SiO₂": {"cell": "1.45 nm², 101 atoms before the gas, 1×1 k-points and 540 eV", "whole_molecule": {"held_by": "1 hydrogen bond between its O and the face's H", "shortest_distances_Å": {"its O to the face's H": 2.04}, "bader_charge_of_the_bound_molecule_e": 0.04, "binding_energy_eV": {"r²SCAN+rVV10": -0.86, "rev-vdW-DF2": -0.73, "optB88-vdW": -1.06, "HSE06-D3(BJ)": -0.93, "ωB97M-V": -0.89, "spread": "0.33 eV (38%)"}, "vibrations": "calculated", "desorption": {"log10_prefactor_per_second_at_250_C": 17.6, "log10_rate_constant_per_second": {"r²SCAN+rVV10": [8.8, 10.5, 11.6], "rev-vdW-DF2": [10.3, 11.7, 12.7], "optB88-vdW": [6.3, 8.5, 9.9], "HSE06-D3(BJ)": [7.9, 9.8, 11.0], "ωB97M-V": [8.4, 10.2, 11.4], "spread": [4.0, 3.2, 2.8]}}}, "fastest_reaction_by_r²SCAN+rVV10_at_250_C": {"equation": "O–H* + Ru(tmm)(CO)₃ → O–Ru(CO)₃(tmm·H)*", "doubts": ["Some of these results are doubtful; see the notes after them."], "sort": "addition of the face's O–H to its tmm ligand and its Ru", "lengths_at_its_top_Å": {"O–H, parting": 1.51, "H–C, forming": 1.3, "Ru–O, forming": 3.41}, "bader_charge_of_the_gas's_atoms_at_its_end_e": 0.73, "reaction_energy_eV": {"r²SCAN+rVV10": -1.23, "rev-vdW-DF2": -1.05, "optB88-vdW": -1.39, "HSE06-D3(BJ)": -1.19, "ωB97M-V": -1.33, "spread": "0.34 eV (28%)"}, "vibrations": "calculated", "log10_prefactor_per_second_at_250_C": 12.0, "notes_on_the_results": {"doubts": ["By r²SCAN+rVV10 at 250 °C its product mostly falls back, so its rate rests on the assumed further step, and would be higher if that is quicker.", "Its reaction energy is that of a lower form of the product, to which no way was calculated."]}}, "other_reactions": [{"equation": "Ru(tmm)(CO)₃ → Ru(tmm)(CO)₂* + CO", "doubts": ["Some of these results are doubtful; see the notes after them."], "r²SCAN+rVV10": {"reaction_energy_with_the_by_product_in_the_gas_eV": 0.93}, "notes_on_the_results": {"doubts": ["Its saddle is very loose, or another motion's."]}}]}}, "inhibitor_on_the_clean_surfaces": {"Pt(111)": {"cell": "1.07 nm², 64 atoms before the gas, 3×3 k-points and 570 eV", "doubts": ["Some of these results are doubtful; see the notes after them."], "whole_molecule": {"held_by": "6 bonds between its C and the face's Pt", "shortest_distances_Å": {"its C to the face's Pt": 2.14}, "its_most_stretched_bond": "C–C, by 7%", "bader_charge_of_the_bound_molecule_e": 0.3, "binding_energy_eV": {"r²SCAN+rVV10": -2.67, "rev-vdW-DF2": -2.17, "optB88-vdW": -2.0, "spread": "0.67 eV (25%)"}, "vibrations": "calculated", "desorption": {"log10_prefactor_per_second_at_250_C": 19.7, "log10_rate_constant_per_second": {"r²SCAN+rVV10": [-11.6, -5.6, -1.5], "rev-vdW-DF2": [-5.6, -0.7, 2.5], "optB88-vdW": [-3.5, 0.9, 3.9], "spread": [8.1, 6.5, 5.4]}}}, "fastest_reaction_by_r²SCAN+rVV10_at_250_C": {"equation": "aniline → NHPh* + H*, by N–H scission", "doubts": ["Some of these results are doubtful; see the notes after them."], "sort": "scission of its N–H bond", "lengths_at_its_top_Å": {"N–H, parting": 1.55}, "bader_charge_of_the_gas's_atoms_at_its_end_e": -0.05, "reaction_energy_eV": {"r²SCAN+rVV10": -2.05, "rev-vdW-DF2": -1.47, "optB88-vdW": -1.27, "spread": "0.78 eV (38%)"}, "vibrations": "calculated", "log10_prefactor_per_second_at_250_C": 12.5, "notes_on_the_results": {"doubts": ["By r²SCAN+rVV10 at 250 °C its H could return within a second, so its rate holds only if that H is carried off."]}}, "other_reactions": [{"equation": "aniline → C₆H₆N* + H*, by C–H scission", "doubts": ["Some of these results are doubtful; see the notes after them."], "r²SCAN+rVV10": {"reaction_energy_eV": -1.84}, "notes_on_the_results": {"doubts": ["Its reaction energy is that of a lower form of the product, to which no way was calculated."]}}], "notes_on_the_results": {"doubts": ["The program warned of the electronic state or energy of the bound molecule (unconfirmed nonmagnetic state)."]}}, "SiO₂": {"cell": "1.45 nm², 101 atoms before the gas, 1×1 k-points and 540 eV", "whole_molecule": {"held_by": "1 hydrogen bond between its N and the face's H", "shortest_distances_Å": {"its N to the face's H": 1.73}, "bader_charge_of_the_bound_molecule_e": 0.11, "binding_energy_eV": {"r²SCAN+rVV10": -1.13, "rev-vdW-DF2": -1.03, "optB88-vdW": -1.3, "HSE06-D3(BJ)": -1.16, "ωB97M-V": -1.17, "spread": "0.27 eV (24%)"}, "vibrations": "calculated", "desorption": {"log10_prefactor_per_second_at_250_C": 17.4, "log10_rate_constant_per_second": {"r²SCAN+rVV10": [5.1, 7.5, 9.0], "rev-vdW-DF2": [6.3, 8.5, 9.9], "optB88-vdW": [3.1, 5.8, 7.7], "HSE06-D3(BJ)": [4.7, 7.2, 8.8], "ωB97M-V": [4.7, 7.1, 8.7], "spread": [3.2, 2.7, 2.2]}}}, "fastest_reaction_by_r²SCAN+rVV10_at_250_C": {"equation": "OH* + aniline → NHPh* + H₂O", "doubts": ["Some of these results are doubtful; see the notes after them."], "sort": "condensation of its N–H with the face's O–H group", "lengths_at_its_top_Å": {"N–H, parting": 1.34, "O–H, parting": 1.34, "Si–N, forming": 1.85, "H–O, forming": 1.18}, "desorption_barrier_of_the_by_product_eV": {"r²SCAN+rVV10": 0.5, "rev-vdW-DF2": 0.38, "optB88-vdW": 0.46, "HSE06-D3(BJ)": 0.39, "ωB97M-V": 0.47, "spread": "0.12 eV (24%)"}, "vibrations": "calculated", "log10_prefactor_per_second_at_250_C": 11.8, "notes_on_the_results": {"doubts": ["An approximate top stands in for its transition state, so its rate is rough.", "Its top is a saddle that a separate search of ours found, and wasn't converged again here."]}}, "other_reactions": [{"equation": "aniline → NHPh* + H*, by N–H scission, opening one of the face's Si–O bonds", "r²SCAN+rVV10": {"reaction_energy_eV": -0.46}, "notes_on_the_results": {"doubts": ["At 250 °C its product mostly falls back."]}}]}}, "inhibitor_layers": {"Pt(111)": {"form": "a layer of whole aniline molecules (aniline → aniline*)", "molecules_in_the_cell": 3, "molecules_per_nm2": 1.8, "height_Å": 2.9, "bonds_to_the_face": {"C–Pt": {"for_each_molecule": 5.7, "mean_Å": 2.18}}, "share_of_the_face_hidden_from_above": 0.71, "widest_opening_from_above_Å": 2.5, "widest_opening_with_one_missing_Å": 7.7, "energy_of_adding_the_first_eV": {"r²SCAN+rVV10": -2.89, "rev-vdW-DF2": -2.37, "optB88-vdW": -2.19, "spread": "0.70 eV (24%)"}}, "SiO₂": {"form": "a layer of C₆H₆N from aniline, held by N–Si bonds, in place of some of the face's OH (aniline + OH* → C₆H₆N* + H₂O)", "molecules_in_the_cell": 5, "molecules_per_nm2": 3.4, "height_Å": 3.9, "bonds_to_the_face": {"N–Si": {"mean_Å": 1.7}}, "hydrogen_bonds": {"the face's O–H to its N": {"for_each_molecule": 0.2, "mean_Å": 1.78}, "its N–H to the face's O": {"for_each_molecule": 0.2, "mean_Å": 2.17}}, "share_of_the_face_hidden_from_above": 0.81, "widest_opening_from_above_Å": 3.2, "widest_opening_with_one_missing_Å": 4.3, "energy_of_adding_the_first_eV": {"r²SCAN+rVV10": 0.11, "rev-vdW-DF2": 0.12, "optB88-vdW": -0.07, "HSE06-D3(BJ)": -0.05, "ωB97M-V": 0.0, "spread": "0.19 eV (173%)"}, "notes_on_the_results": {"doubts": ["By r²SCAN+rVV10 this form wouldn't be taken up in 100 s at 100 Pa and then stay for a second, between 100 and 300 °C, so the layer may not form.", "At 200 °C, with the inhibitor at 100 Pa and what it gives off at 0.1 Pa, this layer's free energy is about 0.4 eV a cell above that of a layer of 1 molecule, by r²SCAN+rVV10 and a lone molecule's thermal terms. So it would fill only with more of the inhibitor, or less of that gas."]}}}, "precursor_on_a_full_layer": {"Pt(111)": {"note": "These take the layer as given, though r²SCAN+rVV10 doesn't show it to stay at 250 or 350 °C.", "doubts": ["Some of these results are doubtful; see the notes after them."], "whole_molecule": {"held_by": "no bond or hydrogen bond, going by distances", "shortest_distances_Å": {"its H to the face's Pt": 2.77}, "height_of_its_Ru_above_the_undisturbed_layer's_highest_heavy_atom_Å": 2.3, "bader_charge_of_the_bound_molecule_e": -0.04, "binding_energy_eV": {"r²SCAN+rVV10": -0.76, "rev-vdW-DF2": -0.57, "optB88-vdW": -0.79, "spread": "0.22 eV (29%)"}, "vibrations": "estimated", "desorption": {"log10_prefactor_per_second_at_250_C": 17.6, "log10_rate_constant_per_second": {"r²SCAN+rVV10": [9.9, 11.3, 12.3], "rev-vdW-DF2": [12.1, "at once", "at once"], "optB88-vdW": [9.5, 11.1, 12.1], "spread": [2.6, null, null]}}}, "other_reactions": [{"equation": "[C₆H₇N]* + Ru(tmm)(CO)₃ → [C₆H₇N]Ru(tmm)(CO)₂* + CO, where the inhibitor's group is in square brackets", "doubts": ["Some of these results are doubtful; see the notes after them."], "r²SCAN+rVV10": {"reaction_energy_with_the_by_product_in_the_gas_eV": 0.15}, "notes_on_the_results": {"doubts": ["Its saddle wasn't followed down to the reactants and the products."]}}], "notes_on_the_results": {"doubts": ["The whole precursor also has a lower state between the inhibitors. In r²SCAN+rVV10 it lies at -1.62 eV from the gas, and a held structure on that way in at -0.19. The rates don't wait in it, and so may be too high where it's cool."]}}, "SiO₂": "It wasn't calculated, since this layer isn't shown to stay at any of these temperatures, by any of the methods."}, "precursor_on_a_layer_with_one_molecule_missing": {"Pt(111)": {"note": "These take the layer as given, though r²SCAN+rVV10 doesn't show it to stay at 250 or 350 °C.", "not_searched": ["No further reaction was searched, since in the learned potential the precursor reacts freely with the face itself."], "whole_molecule": {"held_by": "bonding of its C to the face's Pt, bonding of its Ru to the face's Pt and hydrogen bonding of its O to an inhibitor's H", "shortest_distances_Å": {"its Ru to the face's Pt": 2.57, "its C to the face's Pt": 1.99}, "height_of_its_Ru_above_the_undisturbed_layer's_highest_heavy_atom_Å": -0.8, "bader_charge_of_the_bound_molecule_e": -0.3, "binding_energy_eV": {"r²SCAN+rVV10": -3.96, "rev-vdW-DF2": -3.32, "optB88-vdW": -3.41, "spread": "0.64 eV (16%)"}, "vibrations": "estimated", "desorption": {"log10_prefactor_per_second_at_250_C": 18.9, "log10_rate_constant_per_second": {"r²SCAN+rVV10": [-27.3, -18.5, -12.5], "rev-vdW-DF2": [-19.7, -12.3, -7.3], "optB88-vdW": [-20.7, -13.1, -8.0], "spread": [7.6, 6.2, 5.2]}}}, "fastest_reaction_by_r²SCAN+rVV10_at_250_C": {"equation": "Ru(tmm)(CO)₃ → Ru(tmm)(CO)₂* + CO*", "doubts": ["Some of these results are doubtful; see the notes after them."], "sort": "scission of its Ru–CO bond", "lengths_at_its_top_Å": {"Ru–C, parting": 2.7}, "reaction_energy_eV": {"r²SCAN+rVV10": -4.17, "rev-vdW-DF2": -3.46, "optB88-vdW": -3.52, "spread": "0.71 eV (17%)"}, "vibrations": "estimated", "log10_prefactor_per_second_at_250_C": 13.2, "notes_on_the_results": {"doubts": ["By r²SCAN+rVV10 at 250 °C its product mostly falls back, so its rate rests on the assumed further step, and would be higher if that is quicker, as when its parts move apart on the metal or one of them desorbs."]}}}, "SiO₂": "It wasn't calculated, since this layer isn't shown to stay at any of these temperatures, by any of the methods."}, "comparison": {"about": "These are calculated steps on ideal slabs, and no forecast of whether or where a film grows, even where the methods agree. A rule that we built on such steps called 22 of 50 published cases of selective deposition rightly (44%), where always saying “no selectivity” gets 25. What follows comes from the same states as the rates above. The precursor's uptake is how often an empty site gains it for at least a second. Where the bound molecule stays that long, every collision is assumed to count, less any that a calculated saddle before that state turns back. Otherwise it's the collisions times the chance of its likeliest reaction that leaves its central atom there. It has a range where a product can fall back or carry that atom off, or where the whole molecule, if it ignored its neighbours, would fill most sites but leaves within a second, as the further step that uses that state up takes a second or no time. Where r²SCAN+rVV10 has a by-product leave within that second, its calculated exit is the further step, and gives no range. By our own criterion the inhibitor stays where a lone molecule takes the layer's form within 100 s at 100 Pa, and then can't return to the gas within a second. A form that loses an H to a metal, or an acidic one to a bare metallic nitride's N or a metal's adsorbed O (whose hop to the metal is assumed), stays instead unless it's over 0.2 eV uphill in free energy, with that H adsorbed or gone as H₂ at 0.1 Pa, and always where we lack the H's energy. The layer is then taken to be complete, unless heat removes one of its molecules, or takes one over the top of a scission on a metal (other than a β hydrogen's), within a second, which may only thin it, and the precursor then has no rate. Nor has it where a form that wouldn't last crosses such a top, or loses one of two fragments other than H, sooner than it returns to the gas. Otherwise, where no form stays the surface is taken to be clean, though a few molecules may still break there, and where only another form does, whose layer wasn't calculated, the precursor has no rate. A layer is full by our own cut-off on what a further molecule gains, and a missing molecule's site is as it was before the inhibitor came. Further bonds, cross-links and reactions of a molecule's leftover ligands are left out, and only a few sorts of loss were searched. A form that has given off a by-product is assumed not to return, though on a hydroxylated oxide it might, by taking a neighbouring OH's proton.", "the_inhibitor's_fate": {"Pt(111)": {"r²SCAN+rVV10": ["stays", "is thinned by heat", "is thinned by heat"], "rev-vdW-DF2": ["is thinned by heat", "is thinned by heat", "doesn't stay"], "optB88-vdW": ["is thinned by heat", "has no known fate (its layer's energies and a lone molecule's disagree)", "doesn't stay"]}, "SiO₂": {"r²SCAN+rVV10": ["reacts too slowly to stay", "reacts too slowly to stay", "reacts too slowly to stay"], "rev-vdW-DF2": ["reacts too slowly to stay", "reacts too slowly to stay", "reacts too slowly to stay"], "optB88-vdW": ["reacts too slowly to stay", "reacts too slowly to stay", "reacts too slowly to stay"], "HSE06-D3(BJ)": ["reacts too slowly to stay", "reacts too slowly to stay", "reacts too slowly to stay"], "ωB97M-V": ["reacts too slowly to stay", "reacts too slowly to stay", "reacts too slowly to stay"]}}, "log10_of_the_precursor's_uptake_on_Pt(111)_over_that_on_SiO₂": {"without the inhibitor": {"r²SCAN+rVV10": [7.6, 8.0, "7.0 to 9.6"], "rev-vdW-DF2": [8.5, "7.9 to 9.6", "7.5 to 11.0"], "optB88-vdW": [4.5, "4.7 to 6.4", "4.8 to 8.3"], "spread": [4.0, 3.3, 2.7]}}, "at_250_C": {"the inhibitor": "By r²SCAN+rVV10, on Pt(111) the inhibitor is thinned by heat, and on SiO₂ it reacts too slowly to stay. On Pt(111) the full layer's last molecule desorbs in about 10^-2 s. On SiO₂ the inhibitor would react in about 10^4.9 s, so a longer dose or a slightly lower barrier would leave some of it. On SiO₂ the inhibitor's own barrier is rough, as its top is no saddle. By optB88-vdW, on Pt(111) it has no known fate (its layer's energies and a lone molecule's disagree).", "without the inhibitor": "By r²SCAN+rVV10, on Pt(111) the precursor binds by 4.0 eV and stays, and is assumed to be taken up at every collision, which is an upper limit, as any barrier on its way in is left out. On Pt(111) its bound state already has a bond far longer than in the gas, and so is partly reacted. On SiO₂ the precursor is taken up by reacting (O–H* + Ru(tmm)(CO)₃ → O–Ru(CO)₃(tmm·H)*), at about 10^-4 s⁻¹. Its calculated uptake is at least tenfold faster on Pt(111) by all 3 methods."}}, "run_times": {"about": "Measured hours of all the calculations that this pair draws on, most of which other records share. A card is a GPU.", "programs": ["dft", "dft", "PET-MAD-S 1.6.0", "dft-python", "simple-dftd3 1.7"], "r²SCAN+rVV10": {"core_hours": 1936.64}, "rev-vdW-DF2": {"core_hours": 321.45}, "optB88-vdW": {"core_hours": 252.72}, "HSE06-D3(BJ)": {"core_hours": 3.92, "card_hours": 0.13}, "ωB97M-V": {"core_hours": 11.46, "card_hours": 0.27}, "searches, and other runs": {"core_hours": 533.95, "card_hours": 0.26}}}